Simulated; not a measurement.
{"what": "Modifying a surface, as before an etch: added HF, on a rearranged form of hydroxylated tetragonal SrTiO₃(001), SrO-ended, with OH that bridge two Sr and lattice OH", "coverage": "4 HF molecules in the cell, which is 3.3 per nm², or 1 for each (1×1) cell of the unreconstructed face (a tetragonal cell, with twice the cubic one's area)", "series": "The coverage changes, through 1, 2, 4, 6 and 8 in the cell.", "method": "Plane-wave PAW DFT in our DFT code, with a smooth cutoff centred on 570 eV, a Γ-centred 2×2 mesh, a dipole correction, and Gaussian smearing of 0.02 eV, extrapolated to zero. Slabs and gases were relaxed in r²SCAN+rVV10. RPBE, rev-vdW-DF2 and HSE06 are single points on the r²SCAN+rVV10 structures and lattice, and of those only rev-vdW-DF2 has dispersion. The cell keeps the untreated lattice, so a modified layer can be strained. Energies have no zero-point, thermal or spin–orbit terms, and none is a barrier. Each slab's energy had a search for lower electronic states, spin-polarised ones included (a lighter one in HSE06). Each gas is the lowest of a few shapes, in each functional's own lowest spin, which needn't be the measured ground state.", "starting_surface": "Sr₂₄Ti₁₆H₁₆O₆₄, over 121.1 Å². The slab was cut from the bulk crystal, with 5 planes, of which the lowest 2 are held. Water was split on it, at places that were sought with the learned potential PET-MAD and ranked in r²SCAN+rVV10. Its back has the same ending, which is held too. This slab is the plain cut of the crystal's low-temperature form, and leaves out any reconstruction of the real face. Its octahedra have turned to tilt mainly about an axis in the plane, unlike the bare slab's. Its indices are the cubic cell's. All that, and any count in its name, describes the surface as it was first made. A further search with nothing added, on learned potentials and then in DFT, found a rearranged form, which is the start here. Its energy against the first, in eV a cell, is -0.54 in r²SCAN+rVV10, -0.67 in RPBE and -0.52 in rev-vdW-DF2. Back bonds broken: none. New ones: none. A real surface needn't have this form.", "search": "Basin hopping with short anneals, on the learned potentials PET-MAD-XS and PET-MAD-S (1.6), which have no spin, tried 7,694 structures, with the added atoms on the surface, in its bonds and beneath it. The lowest from a search that began on the surface as it was first made was a start and a candidate too. The lowest structures at a lower coverage (repeated at other sites) and with other added elements were also tried here, first on a learned potential. The surface's own atoms could move, but none was added or lost. A structure didn't count if a molecule had come off (but for a hydride that hydrogen bonds hold), if two like added atoms had bonded, if one lay among the held atoms, or if it stood over 6 Å above the starting top. DFT calculated 18 of them and relaxed 12, with PET-MAD-S choosing the optimiser's steps. The lowest in this cell needn't be the real surface's form, nor one that it can reach.", "known_errors": "This surface's values haven't been checked against measurements. On elemental metals, r²SCAN+rVV10 overbound 14 measured adatoms by a mean 12% of their bonds (0.41 eV), and RPBE erred by 5%. Against nine measured enthalpies of reactions among main-group gases, the bare electronic energies were off by a mean 2% (0.16 eV) in r²SCAN+rVV10, 8% in RPBE, 5% in rev-vdW-DF2 and 2% in HSE06. Against four of tungsten's fluorides, which also lack spin–orbit coupling, r²SCAN+rVV10 overbound by a mean 7% (0.9 eV). Removal energies haven't been checked against measurements, and aren't etch rates. They can jump by several eV between coverages, with how well the hole heals. Of about 1,600 whose remaining atoms another calculation also reached, a fifth were over 10% lower with the rest in its lowest known form. RPBE's removal energies can be far below the others'. In one test each on Si, TiN and HfO₂, relaxing the slabs in RPBE at its own volume raised them by 1, 5 and 19% (up to 0.65 eV), which closed under a fifth of that difference. A second search, twice as hard and from another seed, ended over 0.05 eV a cell above or below the first in 3 of 78 plain overlayers, and in 33 of 76 rebuilt layers. Those 33 differed by a median 3% of the mean reaction energy (0.04 eV), and four by over 10%. On the same structures and one k-point, VASP differed from our DFT code by a mean 0.7% in both 173 reaction energies (0.01 eV) and 100 removal energies (0.03 eV).", "lowest_structure_in_r²SCAN+rVV10": "The added atoms lie on the surface, and break none of its back bonds. Still whole: 0 of the 4 HF. New bonds among the surface's own atoms: 4 Sr–O. Formed, and still on the surface: 4 H₂O (4 bonded to an atom of the surface).", "reaction_energies_eV (negative is downhill)": [{"reaction": "HF(g) → HF(surface, split or whole)", "mean_from_the_starting_surface": {"r²SCAN+rVV10": -1.78, "RPBE": -1.24, "rev-vdW-DF2": -1.59, "HSE06": -1.5}, "methods_on_its_sign": "they agree", "mean_from_2_to_4_in_the_cell": {"r²SCAN+rVV10": -1.72, "RPBE": -1.19, "rev-vdW-DF2": -1.53, "HSE06": -1.41}}], "taking_off_an_atom": {"about": "The energy to take one atom of the surface into the gas, alone or with ligands from within 5 Å. PET-MAD-S ranked up to 12 unlike atoms that have enough within that reach, mostly with only their own and the nearest others, and DFT relaxed what the easiest of those left behind. That had no further search, so each value is an upper bound on its reaction's energy in this cell. A lone atom was taken from a modified site. Bonds and moves are net changes, since a like atom can drop into the hole. Only these products were tried.", "from_this_surface": [{"leaves_as": "SrF₂(g)", "its_unpaired_electrons_in_r²SCAN+rVV10": 0, "energy_eV": {"r²SCAN+rVV10": 4.72, "RPBE": 2.87, "rev-vdW-DF2": 4.17, "HSE06": 3.77}, "methods_on_the_sign": "they agree", "bonds_cut": {"Sr–O": 6, "Sr–F": 2}, "net_bonds_gained_by_the_rest": {"Sr–H": 1}, "its_ligands": "It had 2 of its 2 ligands already.", "atoms_tried": 2, "largest_move_of_the_rest_Å": 1.51}, {"leaves_as": "H₂O(g)", "its_unpaired_electrons_in_r²SCAN+rVV10": 0, "energy_eV": {"r²SCAN+rVV10": 1.15, "RPBE": 0.57, "rev-vdW-DF2": 1.01, "HSE06": 0.85}, "methods_on_the_sign": "they agree", "bonds_cut": {"Sr–O": 2}, "its_ligands": "It had 2 of its 2 ligands already.", "atoms_tried": 3, "largest_move_of_the_rest_Å": 0.26}]}, "the_modified_layer": {"about": "All in r²SCAN+rVV10, as means over each group. For the surface's own atoms, two numbers are the values before and after the modification. Bonds are judged by distance. A back bond joins two of the starting surface's atoms, other than H and terminal groups, and counts as broken once it's 25% longer or another atom has gone into it. ICOHP (more negative for a stronger covalent bond, and not a bond energy) and the bond order ICOBI come from our DFT code's own, still provisional projection, and compare only between bonds of the same elements. Bader's charges are left out where their basins are in doubt. Löwdin's depend on the projection, and show only trends. An H on an anion can lie near enough to Sr to count as bonded to it, here and in the removals, which is only a contact.", "added_atoms": [{"atoms": "4 F, bonded to 2 Sr", "height_over_those_Å": 1.64, "Bader_charge_e": -0.85, "Löwdin_charge_e": -0.72, "F–Sr": {"length_Å": 2.55, "ICOHP_eV": -0.75, "ICOBI": 0.08}}, {"atoms": "4 H, bonded to 1 O", "height_over_those_Å": 0.09, "Bader_charge_e": 0.65, "Löwdin_charge_e": 0.41, "H–O": {"length_Å": 0.991, "ICOHP_eV": -8.98, "ICOBI": 0.71}}], "lowest_and_highest_added_atom_over_the_starting_top_Å": [-1.0, -0.52], "mean_distance_to_the_nearest_like_added_atom_Å": {"H": 3.31, "F": 3.89}, "the_surface's_atoms": [{"atoms": "4 O, bonded to 1 H of the added atoms", "rise_Å": 0.35, "Bader_charge_e": [-1.33, -1.26], "change_of_Löwdin_charge_e": 0.24, "back_bonds_an_atom": {"before": 2.0, "kept": 2.0}, "kept_back_bonds": {"to": "Sr", "length_Å": [2.535, 2.744], "ICOHP_eV": [-1.12, -0.73], "ICOBI": [0.148, 0.078]}}, {"atoms": "4 Sr, bonded to 2 F of the added atoms", "rise_Å": 0.05, "Bader_charge_e": [1.63, 1.64], "change_of_Löwdin_charge_e": 0.01, "back_bonds_an_atom": {"before": 6.0, "kept": 6.0}, "kept_back_bonds": {"to": "O", "length_Å": [2.601, 2.697], "ICOHP_eV": [-0.78, -0.64], "ICOBI": [0.101, 0.077]}}], "broken_back_bonds_in_the_cell": 0}, "levels_eV": {"about": "The edges are the highest filled and lowest empty levels on the mesh, from the vacuum over the top face. The whole slab's are often states of its untreated back, so the upper half's take only levels with a third or more of their weight above about the starting slab's middle, and can jump by 1 eV or more as a level crosses that share. They are a thin slab's, which may be surface states, and aren't the bulk's ionisation energy or electron affinity.", "edges": {"r²SCAN+rVV10": {"before": {"whole_slab": [-4.96, -2.39], "upper_half": [-4.97, -2.39]}, "after": {"whole_slab": [-5.46, -2.96], "upper_half": [-5.46, -2.87]}}, "HSE06": {"before": {"whole_slab": [-5.65, -1.96], "upper_half": [-5.66, -1.96]}, "after": {"whole_slab": [-6.16, -2.54], "upper_half": [-6.16, -2.44]}}}, "rise_of_the_vacuum_level_over_the_held_atoms'_potential": {"r²SCAN+rVV10": 0.59, "RPBE": 0.57, "rev-vdW-DF2": 0.57, "HSE06": 0.6}}, "other_structures": {"others_that_r²SCAN+rVV10_relaxed_to_within_0.01_to_0.2_eV_a_cell": 8, "some_with_other_sites_or_bonds (which needn't be the next lowest)": [{"r²SCAN+rVV10_energy_above_this_one_eV_a_cell": 0.09, "added_atoms": "4 F bonded to 2 Sr; 4 H bonded to 1 O. Broken bonds of the surface's own: 4. New ones: 4."}]}, "structure": {"about": "Relaxed in r²SCAN+rVV10, in Cartesian Å, and without its 92 deepest atoms.", "cell": [[11.005, 0.0, 0.0], [0.0, 11.005, 0.0], [0.0, 0.0, 32.0]], "added": ["H 7.21 3.00 14.37", "H 1.71 8.50 14.37", "H 6.55 10.76 14.37", "H 1.05 5.25 14.37", "F 1.38 6.88 14.09", "F 6.88 1.38 14.09", "F 4.12 4.13 13.90", "F 9.62 9.63 13.90"], "others": ["H 0.72 9.62 14.80", "H 6.22 4.12 14.80", "H 2.05 4.13 14.78", "H 7.55 9.63 14.78", "O 1.52 9.47 14.29", "O 7.02 3.97 14.29", "O 6.74 9.79 14.28", "O 1.24 4.28 14.28", "H 10.71 10.77 13.15", "H 5.21 5.27 13.15", "H 3.04 2.99 13.15", "H 8.55 8.49 13.15", "O 0.03 0.39 12.48", "O 5.53 5.89 12.48", "O 2.73 2.36 12.48", "O 8.23 7.87 12.48", "Sr 10.99 8.09 12.36", "Sr 5.49 2.59 12.36", "Sr 2.76 5.67 12.35", "Sr 8.27 0.17 12.35", "Sr 2.67 10.88 12.34", "Sr 8.17 5.38 12.34", "Sr 5.59 8.38 12.34", "Sr 0.09 2.88 12.34", "O 8.58 2.73 12.26", "O 3.07 8.23 12.26", "O 10.68 5.53 12.26", "O 5.18 0.02 12.26"]}, "run_times": ["r²SCAN+rVV10 relaxation of the starting surface in our DFT code, with other functionals' single points, 2 runs (120 atoms): 995 to 2,414 s each on 16 vCPUs (Intel Xeon).", "r²SCAN+rVV10 relaxations of a gas in our DFT code, with other functionals' single points, 3 runs (2 to 3 atoms): 457 to 1,851 s each on 8 vCPUs (AMD EPYC, Intel Xeon).", "relaxations with the treatment undone, on the learned potential PET-MAD-S (1.6): 87 s on 16 vCPUs (AMD EPYC).", "HSE06 single points in our DFT code, from r²SCAN+rVV10's states, 2 runs (120 to 128 atoms): 66 to 124 s each on one H100.", "basin hopping on the learned potentials PET-MAD-XS and PET-MAD-S (1.6), 3 runs (128 atoms): 1,714 to 2,177 s each on 16 vCPUs (Intel Xeon).", "r²SCAN+rVV10 relaxations of a coverage's candidates in our DFT code, with other functionals' single points (128 atoms): 2,516 s on 16 vCPUs (AMD EPYC).", "relaxations with a learned potential, and not DFT, 2 runs (128 atoms): 1 to 2 s each on one shared H100.", "r²SCAN+rVV10 relaxations of the surfaces that products leave behind, in our DFT code, with other functionals' single points (125 atoms): 4,230 s on 16 vCPUs (Intel Xeon)."]}